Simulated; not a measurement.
{"formula": "RbIO2F2", "space_group": "Pca2_1", "property": "band gap under pressure", "method": {"name": "r²SCAN, from cells of slightly less and more volume with the shape and atoms relaxed, at 0 K", "program": "dft", "known_error": "In our tests of r²SCAN on nine mostly stiff crystals without moments, the gap's dE/d ln V was on average 1.0 eV from the measured one and its dE/dP 7 meV per GPa, though a soft crystal's error per GPa can be many times that."}, "notes": ["The slopes leave out spin–orbit coupling, which can change them.", "The remaining notes are on the crystal's structure and ground state.", "The gap of a halide in r²SCAN is typically 25 to 35% too narrow, by our tests.", "With spin–orbit coupling a gap in r²SCAN is usually too narrow, so it needn't be nearer the real one than the gap without."], "values": {"gap_slope_with_pressure_meV_per_GPa": -127, "gap_slope_with_log_volume_eV": 2.75, "least_direct_gap_slope_with_log_volume_eV": 2.9, "hydrostatic_bulk_modulus_GPa": 21.7}, "structure": {"cell": {"a": 8.529, "b": 6.189, "c": 8.615}, "sites": [["Rb", "4a", 0.2096, 0.0343, 0], ["I", "4a", 0.0046, 0.4452, 0.2792], ["O", "4a", 0.034, 0.6335, 0.9747], ["O", "4a", 0.2028, 0.3569, 0.2571], ["F", "4a", 0.0692, 0.852, 0.7052], ["F", "4a", 0.0725, 0.7412, 0.3491]], "relaxed_in": "r²SCAN", "starting_structure": "a calculated one from the Materials Project"}, "ground_state": {"method": "r²SCAN", "program": "dft", "energy_above_hull_meV_per_atom": 0, "band_gap_eV": 4.75, "band_gap_with_spin_orbit_eV": 4.52, "magnetic_order": "none"}, "notes_on_the_results": {"notes": ["With 2% less and more volume (steps of 0.02 in ln V), and the shape and atoms relaxed, the pressure changes by +0.46 and −0.41 GPa, which is a bulk modulus of 21.7 GPa. Each 1% of volume changes a by 0.41%, b by 0.21% and c by 0.38%.", "The r²SCAN gap changes by −54 meV when squeezed and by +56 meV when stretched, so dE/d ln V is 2.75 eV and dE/dP is −127.1 meV per GPa.", "The least direct gap changes by −57 meV when squeezed and by +59 meV when stretched, so its dE/d ln V is 2.90 eV and its dE/dP is −134.0 meV per GPa."]}, "run_times": {"this_property": ["r²SCAN relaxation in a fixed cell, 8 runs (24 atoms, 90 k-points): from 17 s (1 step) to 40 s (5 steps) on 16 vCPUs (AMD EPYC), summing to 4.0 min.", "r²SCAN single point with band energies, 3 runs (24 atoms, 24 k-points, bands at 49 k-points): 12 to 20 s each on 16 vCPUs (AMD EPYC), summing to 51 s.", "Together these used 78 vCPU-minutes."]}}